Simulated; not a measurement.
{"formula": "In6Se7", "space_group": "P2_1/m", "property": "electronic permittivity and Born charges", "method": {"name": "HSE06 perturbation theory, with the ions held, on the structure from r²SCAN+rVV10", "program": "dft", "known_error": "In our tests of HSE06 on 19 crystals without moments, the electronic permittivity was typically 2% from the measured one, and at worst 35% too low."}, "notes": ["HSE06, or a U, can also open a gap in a crystal that is really a metal, and an insulator's response then doesn't apply to it.", "The structure's stability wasn't tested in HSE06."], "caution": "Some of these results are doubtful; see the notes after them.", "values": {"electronic_permittivity": null, "refractive_index": null, "principal_refractive_indices": null, "birefringence": null, "reflectance_below_the_gap": null, "electronic_polarisability_Å3_per_formula_unit": null, "electronic_permittivity_tensor": null, "born_charges_e": null}, "structure": {"cell": {"a": 9.465, "b": 4.065, "c": 17.705, "beta": 100.79}, "sites": [["In", "2e", 0.0172, 0.25, 0.1048], ["In", "2e", 0.0679, 0.25, 0.6253], ["In", "2e", 0.328, 0.25, 0.967], ["In", "2e", 0.4709, 0.25, 0.7725], ["In", "2e", 0.6471, 0.25, 0.4529], ["In", "2e", 0.8187, 0.25, 0.6873], ["Se", "2e", 0.1218, 0.25, 0.8412], ["Se", "2e", 0.1637, 0.25, 0.4938], ["Se", "2e", 0.2429, 0.25, 0.2262], ["Se", "2e", 0.5307, 0.25, 0.0933], ["Se", "2e", 0.5559, 0.25, 0.5926], ["Se", "2e", 0.7539, 0.25, 0.3192], ["Se", "2e", 0.8303, 0.25, 0.9674]], "relaxed_in": "r²SCAN+rVV10", "starting_structure": "a calculated one from the Materials Project"}, "ground_state": {"method": "r²SCAN+rVV10", "program": "dft", "energy_above_hull_meV_per_atom": 16, "magnetic_order": "none"}, "notes_on_the_results": {"notes": ["The numbers that follow are only as calculated, and are too unsure to count as results. The response to a field didn't converge with the k-points of our usual mesh, and no finer one was run.", "Electronic permittivity ε∞, with the ions held: 9.70 along b, and from 9.74 to 10.11 in the plane of a and c, with a mean of 9.85. Well below the gap and above the vibrations, the mean gives a refractive index of 3.139, and the birefringence is 0.066.", "Born charges in e, as means over directions, with their range over an element's sites: In +2.64 to +4.09, Se −3.15 to −2.42.", "The crystal has no gap in r²SCAN+rVV10, and a separate run found one of 0.31 eV in HSE06.", "Where the gap without exact exchange is narrow or closed, as it is here, HSE06's electronic permittivity can be far off.", "The remaining notes are on the crystal's structure and ground state.", "The ground state's bands, in r²SCAN+rVV10, touch or overlap only slightly, and that functional can close a real gap."]}, "run_times": {"this_property": ["HSE06 single point (26 atoms, 12 k-points): 53 s on 16 vCPUs (AMD EPYC).", "HSE06 DFPT permittivity and Born charges with their ground state (26 atoms, 12 k-points): 41 min on 32 vCPUs (AMD EPYC).", "Together these used 22 vCPU-hours."]}}